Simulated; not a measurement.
{"formula": "Ra2NdCu2NbO8", "space_group": "P4/mmm", "property": "relaxed structure and formation energy", "method": {"name": "r²SCAN", "program": "our DFT code", "known_error": "On compounds of trivalent lanthanides with 4f in the core in our tests, it missed measured volumes by 1.5% and five formation enthalpies by 0.1 eV per atom on average."}, "notes": ["DFT took every step of the relaxation. No distortion of lower symmetry was looked for, except any that an order of spins or orbitals brings, so the crystal may be unstable against one.", "The values with spin–orbit coupling rest on a further run, with no atom moved and the spins started along c. All the others leave it out.", "The hull is built from a list of measured and predicted phases of these elements, in the same method. Most of those were relaxed by a learned potential and then loosely by DFT, which in a few left the potential's cell as it was.", "A label such as O1 counts that element's sites, in the structure's order.", "Our list of phases has no other structure of this formula, so none was compared.", "Nearly all the compounds of Ra from which the hull is built are copies of like elements' compounds, so a missing competing phase is likelier than usual.", "Nd is calculated as trivalent, with its 4f electrons held in the core, so their moment and levels are left out. Its PAW file is pslibrary's, regenerated with an added f projector that was set by agreement with VASP.", "Holding 4f in the core leaves false steps in formation energy from one lanthanide to the next. In our tests against measurement, and relative to La₂O₃, the sesquioxides in plain r²SCAN are bound too weakly by 0.4 eV for each Pr, 0.25 for Nd and 0.1 for Sm, and too strongly by up to 0.1 for Tb to Er and 0.2 for Tm. Gd's and Lu's, with 4f in the valence, are 0.15 and 0.2 too weak on that scale. The steps are smaller in alloys. The energy above the hull mostly cancels these steps. A frozen 4f shell overstates the lanthanides' contraction. In our r²SCAN tests against measured cells, insulators' volumes were typically 2% too large with Pr or Nd and 1 to 2% too small with Dy to Tm, against 0.5% too large with Y, La or Lu.", "Radium has no stable isotope, so this crystal is radioactive.", "Its gap is called direct or indirect in the zone of the magnetic cell, which is twice as large as the crystal's primitive cell and folds its bands.", "Its values with spin–orbit coupling are our DFT code's without it, plus the changes that VASP finds in r²SCAN, since our DFT code can't add it with our PAW files that hold 4f electrons in the core.", "r²SCAN can choose the wrong magnetic order, or give one to a crystal that really has none."], "caution": "Some of these results are doubtful; see the notes after them.", "structure": {"cell": {"a": 3.983, "c": 12.305}, "sites": [["Ra", "2g", 0, 0, 0.3054], ["Nd", "1a", 0, 0, 0], ["Cu", "2h", 0.5, 0.5, 0.1353], ["Nb", "1d", 0.5, 0.5, 0.5], ["O", "2e", 0, 0.5, 0.5], ["O", "2h", 0.5, 0.5, 0.3403], ["O", "4i", 0, 0.5, 0.1226]], "relaxed_in": "r²SCAN", "before_relaxation": {"source": "a guess, made by putting other elements into another crystal's structure, with its cell estimated from like compounds, by learned potentials and a fit to DFT's volumes", "space_group": "P4/mmm", "cell": {"a": 4.012, "c": 12.374}, "sites": [["Ra", "2g", 0, 0, 0.3041], ["Nd", "1a", 0, 0, 0], ["Cu", "2h", 0.5, 0.5, 0.1391], ["Nb", "1d", 0.5, 0.5, 0.5], ["O", "2e", 0, 0.5, 0.5], ["O", "2h", 0.5, 0.5, 0.3361], ["O", "4i", 0, 0.5, 0.1246]]}}, "values": {"formation_energy_eV_per_atom": -2.528, "energy_above_hull_meV_per_atom": 3, "band_gap_eV": 0.44, "gap_is_direct": false, "least_direct_gap_eV": 0.98, "density_g_per_cm3": 8.03, "volume_Å3_per_atom": 13.94, "magnetic_order_without_4f_moments": "antiferromagnetic", "kind_of_order_is_decided_in_this_method": true, "net_moment_without_4f_moments_μB_per_formula_unit": 0.0, "formation_energy_with_spin_orbit_eV_per_atom": -2.521, "band_gap_with_spin_orbit_eV": 0.42, "dimensions_of_bonding": 3, "is_polar": false, "nearest_neighbours_Å": {"Nb–O": 1.96, "Cu–O": 2.0, "Nd–O": 2.5, "Ra–O": 2.85}, "neighbours": {"Ra": "12 O (4 at 2.85, 4 at 3.00 and 4 at 3.11 Å) [RaO₁₂ cuboctahedron]", "Nd": "8 O at 2.50 Å [NdO₈ cube]", "Cu": "5 O (4 at 2.00 and 1 at 2.52 Å) [CuO₅ square pyramid]", "Nb": "6 O (2 at 1.96 and 4 at 1.99 Å) [NbO₆ octahedron]", "O1": "2 Nb at 1.99 Å (180° apart) and 4 Ra at 3.11 Å", "O2": "1 Nb at 1.96 Å, 1 Cu at 2.52 Å (Nb–O–Cu 180°) and 4 Ra at 2.85 Å", "O3": "2 Cu at 2.00 Å (171° apart), 2 Nd at 2.50 Å and 2 Ra at 3.00 Å"}, "shortest_distances_of_other_pairs_Å": {"Nd–Cu": 3.27, "Cu–Cu": 3.33, "Ra–Cu": 3.51, "Ra–Nb": 3.7, "Ra–Nd": 3.76, "Ra–Ra": 3.98, "Nd–Nd": 3.98, "Nb–Nb": 3.98}, "lowest_mixture_of_other_formulas": [{"formula": "Ra2NdNbO6", "space_group": "C2/m", "share_of_atoms": 0.714, "formation_energy_eV_per_atom": -3.235, "structure_is_by_analogy": true}, {"formula": "CuO", "space_group": "C2/c", "share_of_atoms": 0.286, "formation_energy_eV_per_atom": -0.771, "structure_is_from": "the Materials Project"}], "energy_above_that_mixture_meV_per_atom": 3}, "notes_on_the_results": {"notes": ["Through its 12 O, Ra shares faces with 5 Ra, 1 Nd, 4 Cu and 4 Nb, and corners with 8 Ra and 4 Nd. Through its 8 O, Nd shares faces with 2 Ra, edges with 4 Nd and 8 Cu, and corners with 8 Ra. Through its 5 O, Cu shares faces with 4 Ra, edges with 4 Nd, and corners with 4 Cu (Cu–O–Cu 171°) and 1 Nb. Through its 6 O, Nb shares faces with 8 Ra, and corners with 2 Cu and 4 Nb (Nb–O–Nb 180°).", "The formation energy is relative to bcc Ra, double hcp Nd, fcc Cu, bcc Nb and O₂ molecules.", "The relaxed crystal is itself among the listed phases, one built by analogy with a form of Ba₂NdCu₂NbO₈.", "In VASP's r²SCAN, the gap with spin–orbit coupling is 0.41 eV, against 0.43 eV without it.", "Without a U, the gap in r²SCAN of a compound with moments on an open d shell can be several times too narrow."]}, "run_times": {"relaxation_and_ground_state": ["Our DFT code, r²SCAN single point, 8 runs (14 atoms): from 7 s (144 k-points, light settings) to 4.1 min (50 k-points, spin-polarised) on 4 vCPUs, summing to 13 min.", "Our DFT code, r²SCAN single point, 12 runs (spin-polarised): from 15 s (28 atoms, 72 k-points, light settings) to 3.3 min (14 atoms, 486 k-points) on 16 vCPUs, summing to 9.6 min.", "Our DFT code, r²SCAN relaxation, 4 runs (spin-polarised): from 34 s (14 atoms, 196 k-points, 6 steps) to 3.3 min (14 atoms, 243 k-points, 10 steps) on 16 vCPUs, summing to 6.2 min.", "Our DFT code, r²SCAN single point with band energies, 6 runs (28 atoms, 100 k-points, spin-polarised): from 16 s (bands at 7 k-points) to 51 s (bands at 60 k-points) on 16 vCPUs, summing to 3.1 min."]}}